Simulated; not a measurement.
{"formula": "CuGaTeSe", "space_group": "Cc", "property": "shifts of the vibrations at Γ with pressure", "method": {"name": "harmonic modes at Γ, from force constants by displacements in r²SCAN+rVV10, in cells with 2% less and more volume, with the shape and atoms relaxed", "program": "The DFT code, with our own scripts for the modes and their slopes", "known_error": "In our tests on 14 insulators without moments, half of 62 measured slopes, all under 10 cm⁻¹ per GPa, were met within 0.4, and nine in ten within 1.1."}, "notes": ["A Grüneisen parameter is −d ln ν/d ln V, and a slope is that times the frequency over the bulk modulus, both at zero pressure and 0 K.", "In our tests, two codes' Grüneisen parameters differed by up to 0.15 for lines above 170 cm⁻¹, and mostly by up to 0.4 for those from 90 to 150, and none under 90 was compared. For a line near 90 cm⁻¹ that pressure softens fast, they were −5.9 and −4.4.", "Polar modes are taken at their transverse frequencies.", "The cell's angles change too, so the axes' changes needn't add up to the volume's.", "The values leave out spin–orbit coupling.", "The remaining notes are on the crystal's structure and ground state.", "r²SCAN+rVV10 puts Cu's and Ag's filled d levels too high, so such a compound's gap is typically 0.6 to 1.1 eV too narrow, and can close."], "structure": {"cell": {"a": 8.189, "b": 8.187, "c": 7.026, "beta": 125.01}, "sites": [["Cu", "4a", 0, 0.138, 0], ["Ga", "4a", 0.0242, 0.3854, 0.4995], ["Te", "4a", 0.1337, 0.1195, 0.7503], ["Se", "4a", 0.1417, 0.3725, 0.2492]], "relaxed_in": "r²SCAN+rVV10", "starting_structure": "a calculated one from the Open Quantum Materials Database"}, "values": {"highest_mode_slope_cm-1_per_GPa": 5.9, "highest_mode_gruneisen_parameter": 1.61, "least_gruneisen_parameter_of_modes_from_50_cm-1": -1.2, "modes": [{"frequency_cm-1": 62, "symmetry": "A″", "allowed_in": "Raman and infrared", "gruneisen_parameter": -1.1, "slope_cm-1_per_GPa": -1.1, "kinetic_energy_and_motion": "Cu 40%, Te 33%, Se 15%"}, {"frequency_cm-1": 62, "symmetry": "A′", "allowed_in": "Raman and infrared", "gruneisen_parameter": -1.2, "slope_cm-1_per_GPa": -1.1, "kinetic_energy_and_motion": "Cu 41%, Te 31%, Se 17%"}, {"frequency_cm-1": 80, "symmetry": "A′", "allowed_in": "Raman and infrared", "gruneisen_parameter": 0.1, "slope_cm-1_per_GPa": 0.2, "kinetic_energy_and_motion": "Cu 36%, Ga 25%, Te 23%"}, {"frequency_cm-1": 84, "symmetry": "A″", "allowed_in": "Raman and infrared", "gruneisen_parameter": -0.2, "slope_cm-1_per_GPa": -0.3, "kinetic_energy_and_motion": "Te 39%, Ga 30%, Cu 20%"}, {"frequency_cm-1": 85, "symmetry": "A′", "allowed_in": "Raman and infrared", "gruneisen_parameter": -0.4, "slope_cm-1_per_GPa": -0.5, "kinetic_energy_and_motion": "Ga 39%, Se 25%, Te 22%"}, {"frequency_cm-1": 89, "symmetry": "A″", "allowed_in": "Raman and infrared", "gruneisen_parameter": 0.1, "slope_cm-1_per_GPa": 0.2, "kinetic_energy_and_motion": "Cu 36%, Ga 23%, Se 22%"}, {"frequency_cm-1": 151, "symmetry": "A′", "allowed_in": "Raman and infrared", "gruneisen_parameter": 2.2, "slope_cm-1_per_GPa": 5.1, "kinetic_energy_and_motion": "Cu 71%, Te 23%"}, {"frequency_cm-1": 151, "symmetry": "A″", "allowed_in": "Raman and infrared", "gruneisen_parameter": 2.1, "slope_cm-1_per_GPa": 4.9, "kinetic_energy_and_motion": "Cu 76%"}, {"frequency_cm-1": 159, "symmetry": "A″", "allowed_in": "Raman and infrared", "gruneisen_parameter": 1.7, "slope_cm-1_per_GPa": 4.1, "kinetic_energy_and_motion": "Te 55%, Se 32%"}, {"frequency_cm-1": 161, "symmetry": "A′", "allowed_in": "Raman and infrared", "gruneisen_parameter": 1.6, "slope_cm-1_per_GPa": 4.0, "kinetic_energy_and_motion": "Se 52%, Te 31%"}, {"frequency_cm-1": 171, "symmetry": "A″", "allowed_in": "Raman and infrared", "gruneisen_parameter": 1.57, "slope_cm-1_per_GPa": 4.2, "kinetic_energy_and_motion": "Te 54%, Se 27%"}, {"frequency_cm-1": 172, "symmetry": "A″", "allowed_in": "Raman and infrared", "gruneisen_parameter": 2.05, "slope_cm-1_per_GPa": 5.5, "kinetic_energy_and_motion": "Cu 56%, Ga 20%, Se 16%; stretches Cu–Se"}, {"frequency_cm-1": 174, "symmetry": "A′", "allowed_in": "Raman and infrared", "gruneisen_parameter": 2.18, "slope_cm-1_per_GPa": 5.8, "kinetic_energy_and_motion": "Cu 54%, Te 45%"}, {"frequency_cm-1": 190, "symmetry": "A″", "allowed_in": "Raman and infrared", "gruneisen_parameter": 2.33, "slope_cm-1_per_GPa": 6.8, "kinetic_energy_and_motion": "Se 64%, Cu 30%; stretches Cu–Se"}, {"frequency_cm-1": 198, "symmetry": "A′", "allowed_in": "Raman and infrared", "gruneisen_parameter": 2.49, "slope_cm-1_per_GPa": 7.6, "kinetic_energy_and_motion": "Se 51%, Cu 38%; stretches Cu–Se"}, {"frequency_cm-1": 207, "symmetry": "A′", "allowed_in": "Raman and infrared", "gruneisen_parameter": 1.69, "slope_cm-1_per_GPa": 5.4, "kinetic_energy_and_motion": "Ga 52%, Te 39%"}, {"frequency_cm-1": 214, "symmetry": "A″", "allowed_in": "Raman and infrared", "gruneisen_parameter": 1.37, "slope_cm-1_per_GPa": 4.5, "kinetic_energy_and_motion": "Ga 68%, Te 28%"}, {"frequency_cm-1": 222, "symmetry": "A″", "allowed_in": "Raman and infrared", "gruneisen_parameter": 1.68, "slope_cm-1_per_GPa": 5.8, "kinetic_energy_and_motion": "Ga 51%, Se 39%; stretches Ga–Se"}, {"frequency_cm-1": 225, "symmetry": "A′", "allowed_in": "Raman and infrared", "gruneisen_parameter": 1.5, "slope_cm-1_per_GPa": 5.2, "kinetic_energy_and_motion": "Ga 58%, Se 33%; stretches Ga–Se"}, {"frequency_cm-1": 233, "symmetry": "A′", "allowed_in": "Raman and infrared", "gruneisen_parameter": 1.72, "slope_cm-1_per_GPa": 6.2, "kinetic_energy_and_motion": "Se 52%, Ga 46%; stretches Ga–Se"}, {"frequency_cm-1": 238, "symmetry": "A″", "allowed_in": "Raman and infrared", "gruneisen_parameter": 1.61, "slope_cm-1_per_GPa": 5.9, "kinetic_energy_and_motion": "Ga 56%, Se 43%; stretches Ga–Se"}], "bulk_modulus_GPa": 65, "percent_change_of_axes_for_1_percent_of_volume": {"a": 0.34, "b": 0.34, "c": 0.32}}, "ground_state": {"method": "r²SCAN+rVV10", "program": "dft", "energy_above_hull_meV_per_atom": 14, "magnetic_order": "none"}, "notes_on_the_results": {"notes": ["A separate calculation of its harmonic spectrum, by frozen waves, found no imaginary mode at its own wavevectors."]}, "run_times": {"this_property": ["r²SCAN+rVV10 relaxation in a fixed cell, 7 runs (8 atoms, 200 k-points): from 14 s (3 steps) to 53 s (5 steps) on 16 vCPUs, summing to 3.5 min.", "r²SCAN+rVV10 finite-difference Γ-point phonons with their ground state, 3 runs (8 atoms, 200 k-points): 3.5 to 6.2 min each on 16 vCPUs (Intel Xeon), summing to 15 min.", "Together these used 5.1 vCPU-hours."]}}